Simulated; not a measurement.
{"formula": "Y2BiSb", "space_group": "R-3m", "property": "electric field gradients and quadrupole couplings", "method": {"name": "r²SCAN+rVV10", "program": "dft", "known_error": "In our tests on 74 crystals, 83 quadrupole couplings of various elements lay typically 10% from the measured ones, and within 25% four times in five, though small ones can be far off."}, "notes": ["The gradients are for atoms at rest. Vzz is the tensor's principal value of largest size. A coupling is the size of eQVzz/h, for the isotope's tabulated quadrupole moment Q (Stone, IAEA, INDC(NDS)-0833, 2021, and for Bi arXiv:2503.19488). The gradients are calculated with harder PAW data than usual, which can change the gradients at elements other than Bi by about a tenth.", "Spin–orbit coupling is left out, which can move the gradients at and beside Bi and Sb. In our tests it moved some heavy elements' by next to nothing, and Bi's in Bi₂Se₃ by over half."], "caution": "Some of these results are doubtful; see the notes after them.", "structure": {"cell": {"a": 4.409, "c": 21.614}, "sites": [["Y", "6c", 0, 0, 0.2483], ["Bi", "3a", 0, 0, 0], ["Sb", "3b", 0, 0, 0.5]], "relaxed_in": "r²SCAN+rVV10", "starting_structure": "a calculated one from the Alexandria database"}, "values": {"sites": {"Y": {"Vzz_1e21_V_per_m2": 0.0}, "Bi": {"Vzz_1e21_V_per_m2": 0.54, "asymmetry": 0.0, "Vzz_axis": "along c", "isotope": "209Bi", "quadrupole_coupling_size_MHz": 5.51, "highest_NQR_line_MHz": 0.918}, "Sb": {"Vzz_1e21_V_per_m2": -0.39, "asymmetry": 0.0, "isotope": "121Sb", "quadrupole_coupling_size_MHz": 5.1, "highest_NQR_line_MHz": 1.53}}}, "ground_state": {"method": "r²SCAN+rVV10", "program": "dft", "energy_above_hull_meV_per_atom": 1, "magnetic_order": "none"}, "notes_on_the_results": {"notes": ["By Löwdin's projections, Bi's p orbital along the axis of Vzz holds 1.32 electrons, and the two across it 1.32 each on average. These counts move charge from anions to cations, so they compare only between sites with like neighbours, and to about 0.03 electron. In our tests an imbalance of under 0.2 electron followed the gradient poorly.", "At Y, Vzz is under 0.005 in size, and is counted as zero.", "At Sb, a coarser mesh of k-points may change the gradient by up to a quarter, or by 0.04 × 10²¹ V/m² where it is small."]}, "run_times": {"this_property": ["r²SCAN+rVV10 single point with electric field gradients, 2 runs (4 atoms, 800 eV cutoff): 19 s (4,000 k-points) and 39 s (8,788 k-points) on 16 vCPUs (AMD EPYC).", "r²SCAN+rVV10 single point (4 atoms, 1,728 k-points): 22 s on 4 vCPUs (AMD EPYC).", "Together these used 17 vCPU-minutes."]}}